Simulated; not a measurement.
{"fragment": "CCHCHCHCO", "formula": "C5H3O", "face": "Pt(111)", "about": "Part of a network of reactions for the thermal atomic layer deposition of Pt on itself. The slab was cut from the crystal at rev-vdW-DF2's lattice (a = 3.954 Å), and is 6.8 Å thick, with its lowest 50% of atoms held. In rev-vdW-DF2's tests of this slab with Cl, CO and an adatom, a finer k-mesh than the energies' moved an energy of adsorption by up to 0.02 eV (1.5%), a wider cell (where the site was the same) by 0.03 eV (1.7%), and more held layers by 0.04 eV (2.7%), where the percentages are of those energies' mean size.", "method": "Plane-wave PAW DFT. rev-vdW-DF2 made the structures and vibrations, from starts that learned potentials proposed, and r²SCAN+rVV10, optB88-vdW and RPBE are single points on those structures. optB88-vdW is close kin to rev-vdW-DF2, so their agreement shows little, and RPBE has no dispersion, so it binds large fragments too weakly. A star marks what is adsorbed. Each fragment is alone in its cell on a clean face, where a film that grows is crowded and rough. Energies are electronic, with no zero-point energy unless they say so. The slab is Pt76, with its lowest 38 atoms held, in a cell of 1.29 nm² by 25 Å, with a dipole correction. Its k-mesh is 2×2 shifted for structures and 3×3 shifted for energies, which are extrapolated from a Gaussian smearing of 0.2 eV. Each energy had a search for lower electronic states. rev-vdW-DF2's also tested for a magnet, and the other methods have spin only where it found one. Free molecules and solids were relaxed in rev-vdW-DF2 too, in cells and meshes of their own, and each method has one cutoff for them and the slab. Atoms count as bonded within 1.22 times the sum of their covalent radii plus 0.1 Å, and hollows of different stacking aren't told apart. Wavenumbers are with the slab held still, so by the reduced mass the stretch of a bond to one of its atoms is too low, by up to about half where that atom is much the lighter.", "search": "The learned potential PET-MAD relaxed 112 starts, which were made by docking it at random sites. It then tried 96 changes to the lowest. Another learned potential relaxed 144 more starts. DFT relaxed 5 of the proposed structures.", "known_errors": ["Against 9 binding energies of H, O and small molecules on Ru, Rh and Ir, derived from measurements, the mean absolute error was 0.33 eV (29% of the mean size) in rev-vdW-DF2, 0.49 (43%) in r²SCAN+rVV10, 0.33 (29%) in optB88-vdW and 0.29 (25%) in RPBE. In rev-vdW-DF2, all of them were too strong. RPBE's error is mostly that of NH₃ and two alkanes, which it binds too weakly or not at all. In rev-vdW-DF2, 7 differences between them of over 0.2 eV (0.61 on average) were 25% off, and 100% had the right sign. So rev-vdW-DF2 missed our pass mark (0.2 eV and 25%, with differences under 50% off and 85% right in sign). Trends between faces are barely tested. No measured case had a halogen, a precursor or a large ligand, or was on Mo or a compound.", "A random 75 early fragments were searched again, about three times as hard and from another seed. In rev-vdW-DF2 that found a state over 0.1 eV lower (3% of a mean formation energy) in 6 of them, by at most 0.8 eV. The larger ones among them had had about 50 to 65 starts on PET-MAD, where later ones have 112."], "first_starts_that_became_something_else_on_PET-MAD": {"cyclo[C(O)CCHCHCH]*": 2, "[O][C][CH]1[C]2[CH][CH]21*": 1, "cyclo[CCH(CO)CHCH]*": 1}, "formation_energy_eV": {"reaction": "5 CH4(g) + H2O(g) → CCHCHCHCO* + 9.5 H2(g)", "rev-vdW-DF2": 5.43, "r²SCAN+rVV10": 5.83, "optB88-vdW": 5.52, "RPBE": 7.43, "range": "2.00 eV, 33% of their mean size (0.40 eV without RPBE)", "signs": "agree"}, "in_rev-vdW-DF2": {"bonded": "C to 3 Pt; C to 1 Pt (×4)", "bonds_to_the_slab_Å": {"C1–Pt(s)": [1.97, 1.98, 2.14], "C2–Pt(s)": [2.16], "C4–Pt(s)": [2.21], "C6–Pt(s)": [2.19], "C8–Pt(s)": [1.99]}, "own_bonds_Å": {"C1–C2": 1.43, "C2–H3": 1.1, "C2–C4": 1.5, "C4–H5": 1.09, "C4–C6": 1.42, "C6–H7": 1.09, "C6–C8": 1.51, "C8–O9": 1.2}, "bader_charge_e": -0.15, "bader_charges_e": {"C1": -0.24, "C2": -0.03, "H3": 0.09, "C4": -0.03, "H5": 0.09, "C6": -0.05, "H7": 0.1, "C8": 0.95, "O9": -1.04}, "work_function_eV": {"clean": 5.95, "with_it": 5.46}, "d_band_centre_of_the_bonded_atoms_when_clean_eV": -2.18, "largest_move_of_a_slab_atom_Å": 0.23, "wavenumbers_cm-1": "63 157 235 286 320 366 395 420 484 502 585 632 699 781 822 880 915 985 1132 1141 1285 1302 1370 1718 3024 3038 3055", "poses_and_their_eV_above_it_on_the_structures_mesh": [["C to 3 Pt; C to 1 Pt (×4)", 0.0], ["C to 3 Pt; C to 1 Pt (×2)", 0.09], ["C to 3 Pt; C to 1 Pt (×4)", 0.09], ["C to 3 Pt; C to 1 Pt; O to 1 Pt", 0.45]], "structure_Å": "C1 0.00 0.00 1.11; C2 -0.92 0.64 1.99; H3 -0.60 1.37 2.74; C4 -2.21 -0.09 2.19; H5 -2.14 -1.09 2.64; C6 -3.48 0.55 2.22; H7 -4.31 0.07 2.75; C8 -3.61 2.05 2.11; O9 -3.76 2.79 3.04; Pt(s) -0.58 -1.55 0.02; Pt(s) -1.02 1.53 0.02; Pt(s) 1.71 0.27 0.16; Pt(s) -3.20 -0.31 0.23; Pt(s) -3.56 2.56 0.19"}, "run_times": ["a search for a fragment's poses with the learned potential PET-MAD (85 atoms): 536 s on 16 vCPUs (Intel Xeon).", "relaxations with a learned potential, and not DFT (85 atoms): 24 s on one shared H100.", "rev-vdW-DF2 relaxation of a slab, 6 runs (76 to 85 atoms): 85 to 313 s each on 16 vCPUs (AMD EPYC, Intel Xeon).", "rev-vdW-DF2 single point on a slab, with a search for lower electronic states, 4 runs (76 to 85 atoms): 26 to 892 s each on 16 vCPUs (AMD EPYC, Intel Xeon).", "r²SCAN+rVV10 single point on a slab, with a search for lower electronic states, 2 runs (76 to 85 atoms): 201 to 341 s each on 16 vCPUs (AMD EPYC).", "optB88-vdW single point on a slab, with a search for lower electronic states, 2 runs (76 to 85 atoms): 95 to 106 s each on 16 vCPUs (AMD EPYC).", "RPBE single point on a slab, with a search for lower electronic states, 2 runs (76 to 85 atoms): 83 to 88 s each on 16 vCPUs (Intel Xeon).", "rev-vdW-DF2 force constants of an adsorbate by finite differences in the DFT code, 2 runs (85 atoms): 759 to 778 s each on 16 vCPUs (AMD EPYC)."]}